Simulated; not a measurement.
{"formula": "BaErAgSe3", "space_group": "Cmcm", "property": "Bader charges", "method": {"name": "r²SCAN+rVV10, with Bader's analysis of the density", "program": "our DFT code", "known_error": "In our tests on ten compounds of lanthanides with 4f in the core, our DFT code's charge on the lanthanide was 0.03 to 0.08 e higher than VASP's, and no other element's differed by more."}, "notes": ["Sites are numbered by element in the order of the structure's list, and are given only where an element's atoms differ by 0.05 e or more.", "A Bader charge is not an oxidation state: in a salt it's usually smaller, and in an alloy it also counts how the atoms share the space.", "Our own script averages the atoms' charges, and gives any maximum of the density on a bond between two like atoms of a non-metal or metalloid to those atoms.", "The remaining notes are on the crystal's structure and ground state.", "Er is calculated as trivalent, with its 4f electrons held in the core, so their moment and levels are left out. Its PAW file is pslibrary's, regenerated with an added f projector that was set by agreement with VASP.", "r²SCAN+rVV10 puts Cu's and Ag's filled d levels too high, so such a compound's gap is typically 0.6 to 1.1 eV too narrow, and can close."], "structure": {"cell": {"a": 4.225, "b": 14.076, "c": 10.598}, "sites": [["Ag", "4c", 0, 0.4678, 0.25], ["Ba", "4c", 0, 0.7507, 0.25], ["Er", "4a", 0, 0, 0], ["Se", "4c", 0, 0.0782, 0.25], ["Se", "8f", 0, 0.3641, 0.0473]], "relaxed_in": "r²SCAN+rVV10", "starting_structure": "a calculated one from the Open Quantum Materials Database"}, "values": {"mean_charges_e": {"Ag": 0.12, "Ba": 1.46, "Er": 1.9, "Se": -1.16}, "charges_of_unlike_sites_e": {"Se1": -1.11, "Se2": -1.19}, "mean_basin_volumes_Å3": {"Ag": 19.8, "Ba": 26.6, "Er": 15.6, "Se": 31.8}}, "ground_state": {"method": "r²SCAN+rVV10", "program": "our DFT code", "energy_above_hull_meV_per_atom": 0, "magnetic_order_without_4f_moments": "none"}, "run_times": {"this_property": ["Our DFT code, r²SCAN+rVV10 single point with Bader charges (12 atoms, 144 k-points): 44 s on 4 vCPUs (AMD EPYC)."]}}